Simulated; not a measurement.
{"formula": "Ce4IrBr5", "space_group": "C2/m", "property": "a calculation that gave no result", "of": {"calculation": "a hybrid functional", "settings": {"hybrid": "HSE06"}}, "method": {"name": "a hybrid functional, for the crystal as relaxed in r²SCAN+U (U = 1 eV on Ce)", "program": "dft"}, "notes": ["The remaining notes are on the crystal's structure and ground state.", "r²SCAN+U can choose the wrong magnetic order, or give one to a crystal that really has none."], "caution": "The crystal's structure or ground state is in some doubt; see the notes after the results.", "structure": {"cell": {"a": 18.79, "b": 4.333, "c": 8.787, "beta": 105.41}, "sites": [["Ce", "4i", 0.1484, 0, 0.0865], ["Ce", "4i", 0.4983, 0, 0.776], ["Ir", "2a", 0, 0, 0], ["Br", "2c", 0, 0, 0.5], ["Br", "4i", 0.3284, 0, 0.6621], ["Br", "4i", 0.3284, 0, 0.1517]], "relaxed_in": "r²SCAN+U (U = 1 eV on Ce)", "starting_structure": "a calculated one from the Open Quantum Materials Database"}, "ground_state": {"method": "r²SCAN+U", "program": "dft", "energy_above_hull_meV_per_atom": 5, "magnetic_order": "ferromagnetic", "kind_of_order_is_decided_in_this_method": false}, "notes_on_the_results": {"notes": ["The electrons did not reach self-consistency.", "The remaining notes are on the crystal's structure and ground state.", "The magnetic order is undecided, since the lowest states are too close to rank with confidence.", "The magnetic order is in doubt, since the runs that ranked the orders may have filled the orbitals differently.", "The crystal comes out as a metal with its U, which suits insulators: a U favours moments, and an order of charges or orbitals that would open a gap can be missed.", "The ground state leaves out spin–orbit coupling, which would change its few states at the Fermi level."]}, "run_times": {"this_calculation": ["HSE06 single point with band energies, with its SCF unconverged, 2 runs (10 atoms, 60 k-points, bands at 7 k-points, spin-polarised): 68 s to 4.9 min each on 16 vCPUs.", "PBEsol+U single point, with its SCF unconverged, 3 runs (10 atoms, 10 k-points, spin-polarised): 6.3 to 17 min each on 4 vCPUs (Intel Xeon), summing to 33 min.", "HSE06 single point, with its SCF unconverged, 2 runs (10 atoms, 60 k-points, spin-polarised): 1.8 to 7.3 min each on 16 vCPUs.", "Together these used 6.2 vCPU-hours."]}}